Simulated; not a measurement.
{"formula": "MgCO3", "space_group": "R-3c", "property": "relaxed structure and ground state", "method": {"name": "B3LYP", "program": "dft", "in_general": "The crystal is relaxed with density functional theory in a plane-wave PAW code, using B3LYP, a hybrid functional that was fitted to molecules, with a fifth of exact exchange, with spin. DFT starts from a learned potential's guess (PET-MAD or PET-OMat) where that lies near the starting structure, and from the starting structure too where the guess goes far. A few collinear magnetic orders are tried wherever a moment survives, and the relaxation keeps the starting symmetry unless such an order lowers it. All this is at 0 K, for perfectly ordered crystals, without zero-point energy, spin–orbit coupling, a Hubbard U or long-range dispersion forces. Here r²SCAN relaxes each crystal first and searches its magnetic orders. B3LYP then relaxes it again on a coarser k-mesh, and its energy is corrected to the usual mesh by the change that r²SCAN shows between the two. In HSE06, where we tested it, that leaves an error of about 2 meV per atom in an insulator, and up to 20 in a metal. Where both functionals give a crystal no moments and a gap of over 0.15 eV, and r²SCAN shows that the coarser mesh displaces its structure, that is corrected in the same way."}, "values": {"volume_Å3_per_atom": 9.5, "density_g_per_cm3": 2.95, "formation_energy_eV_per_atom": -2.203, "band_gap_eV": 7.41, "least_direct_gap_eV": 7.99, "magnetic_order": "none"}, "structure": {"cell": {"a": 4.657, "c": 15.174}, "sites": [["Mg", "6b", 0, 0, 0], ["C", "6a", 0, 0, 0.25], ["O", "18e", 0.2754, 0, 0.25]], "relaxed_in": "B3LYP", "starting_structure": "a measured one from the Crystallography Open Database", "before_relaxation": {"space_group": "R-3c", "cell": {"a": 4.635, "c": 15.019}, "sites": [["Mg", "6b", 0, 0, 0], ["C", "6a", 0, 0, 0.25], ["O", "18e", 0.2778, 0, 0.25]]}}, "measured": ["Measured at 297 K: a = 4.635 Å and c = 15.019 Å (Markgraf and Reeder, American Mineralogist 70, 590, 1985; COD 9000971). The relaxed volume is 2.0% larger. In the measured cell, the relaxed fractional coordinates put every atom within 0.02 Å of its measured place."], "notes_on_the_results": {"notes": ["Relaxed MgCO₃: space group R-3c, 10 atoms in the primitive cell, 9.50 Å³ per atom, 2.95 g/cm³", "Neighbours: Mg has 6 O at 2.12 Å [MgO₆ octahedron]. C has 3 O at 1.28 Å. O has 1 C at 1.28 Å and 2 Mg at 2.12 Å. The shortest Mg–Mg distance is 3.69 Å.", "Formation energy: −2.203 eV per atom, from hcp Mg (space group P6_3/mmc), graphite (space group P6_3/mmc) and O₂ molecules.", "Magnetism: no moments.", "r²SCAN had relaxed the crystal to 9.28 Å³ per atom.", "Band gap (B3LYP): 7.41 eV, indirect, from a point near k = (0.31, 0.31, 0) to a point near k = (0, 0, 1). The least direct gap is 7.99 eV, at a point near k = (0.02, 0.02, 0.67). On this structure r²SCAN's gap is 5.81 eV, and its least direct gap is 6.47 eV. Here k is in the reciprocal axes of the conventional cell."]}, "run_times": {"this_calculation": ["r²SCAN single point, 4 runs (10 atoms): from 3 s (50 k-points) to 20 s (100 k-points, spin-polarised) on 4 vCPUs (Intel Xeon), summing to 35 s.", "r²SCAN relaxation (10 atoms, 100 k-points, 5 steps): 38 s on 4 vCPUs (Intel Xeon).", "B3LYP relaxation (10 atoms, 50 k-points, 5 steps): 1.9 min on 16 vCPUs (Intel Xeon).", "r²SCAN single point with band energies, 3 runs (10 atoms, 108 k-points): from 4 s (bands at 29 k-points) to 6 s (bands at 11 k-points) on 4 vCPUs (Intel Xeon), summing to 16 s.", "B3LYP single point with band energies (10 atoms, 4×4×4 k-mesh, bands at 4 k-points): 15 s on 16 vCPUs (Intel Xeon).", "Together these used 41 vCPU-minutes."]}}